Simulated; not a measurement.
{"formula": "CaPtSn", "space_group": "Pnma", "property": "Bader charges", "method": {"name": "r²SCAN, with Bader's analysis of the density", "program": "our DFT code", "known_error": "In our tests on over 100 crystals, our DFT code's and VASP's mean charges of an element differed by 0.01 e in the median, and by about 0.3 e at most, in perchlorates, where our DFT code's match a calculation with all the electrons."}, "notes": ["A Bader charge is not an oxidation state: in a salt it's usually smaller, and in an alloy it also counts how the atoms share the space.", "Our own script averages the atoms' charges, and gives any maximum of the density on a bond between two like atoms of a non-metal or metalloid to those atoms.", "Electrons between the atoms, as in an electride, count as an atom's unless the density has a maximum there.", "The values leave out spin–orbit coupling."], "values": {"mean_charges_e": {"Ca": 1.41, "Pt": -1.6, "Sn": 0.19}, "mean_basin_volumes_Å3": {"Ca": 13.8, "Pt": 29.9, "Sn": 23.5}}, "structure": {"cell": {"a": 7.352, "b": 4.607, "c": 7.93}, "sites": [["Ca", "4c", 0.0186, 0.25, 0.187], ["Pt", "4c", 0.2909, 0.25, 0.8961], ["Sn", "4c", 0.1681, 0.25, 0.5755]], "relaxed_in": "r²SCAN", "starting_structure": "a calculated one from the Materials Project"}, "ground_state": {"method": "r²SCAN", "program": "our DFT code", "energy_above_hull_meV_per_atom": 0, "magnetic_order": "none"}, "run_times": {"this_property": ["Our DFT code, r²SCAN single point with Bader charges (12 atoms, 320 k-points): 44 s on 4 vCPUs (AMD EPYC)."]}}